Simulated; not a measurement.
{"formula": "NaTbSe2", "space_group": "R-3m", "property": "dielectric response", "method": {"name": "r²SCAN perturbation theory for the field, and r²SCAN+rVV10 finite displacements for the vibrations, at 0 K", "program": "our DFT code", "known_error": "In our tests against measurements, in r²SCAN, electronic permittivities of main-group and closed-shell compounds were typically 4% too high (65 crystals), and static ones under 20 were 4% off (85, mostly measured at room temperature), but no tested crystal had 4f in the core without being an oxide."}, "notes": ["The indices and the reflectance, at normal incidence, hold well below the gap and above the vibrations, and the polarisability is by Clausius and Mossotti's relation. A single permittivity is a mean over directions, and the single index and the reflectance follow from the mean electronic permittivity. The principal indices are listed lowest first, and the birefringence is their spread.", "Tensors have x along a and y in the plane of a and b, and a Born tensor is that of the atom at its site's listed position, with a row for each direction of the field.", "The listed frequencies are harmonic, at Γ and transverse, with each degenerate set given once. Stability away from Γ wasn't calculated.", "The remaining notes are on the crystal's structure and ground state.", "Tb is calculated as trivalent, with its 4f electrons held in the core, so their moment and levels are left out. Its PAW file is pslibrary's, regenerated with an added f projector that was set by agreement with VASP.", "The gap in r²SCAN+rVV10 is usually too narrow, but the 4f levels that are left out, above all Pr's and Tb's, can really lie inside a wide gap, and make the real one narrower still."], "structure": {"cell": {"a": 4.122, "c": 20.594}, "sites": [["Na", "3a", 0, 0, 0], ["Tb", "3b", 0, 0, 0.5], ["Se", "6c", 0, 0, 0.2446]], "relaxed_in": "r²SCAN+rVV10", "starting_structure": "a calculated one from the Materials Project"}, "values": {"static_permittivity": 13.2, "electronic_permittivity": 5.52, "ionic_permittivity": 7.66, "refractive_index": 2.35, "principal_refractive_indices": [2.143, 2.447, 2.447], "birefringence": 0.304, "reflectance_below_the_gap": 0.162, "electronic_polarisability_Å3_per_formula_unit": 14.5, "static_permittivity_tensor": [[15.3, 0, 0], [0, 15.3, 0], [0, 0, 8.85]], "electronic_permittivity_tensor": [[5.99, 0, 0], [0, 5.99, 0], [0, 0, 4.59]], "born_charges_e": [{"site": "Na", "mean": 1.27, "tensor": [[1.07, 0, 0], [0, 1.07, 0], [0, 0, 1.65]]}, {"site": "Tb", "mean": 3.55, "tensor": [[4.32, 0, 0], [0, 4.32, 0], [0, 0, 2.0]]}, {"site": "Se", "mean": -2.41, "tensor": [[-2.7, 0, 0], [0, -2.7, 0], [0, 0, -1.82]]}], "infrared_active_frequencies_cm-1": [112, 147, 161, 192], "permittivity_that_each_adds": [2.19, 4.04, 1.42, 0.0], "other_optical_frequencies_cm-1": [134, 168], "highest_polar_longitudinal_frequency_cm-1": 224}, "ground_state": {"method": "r²SCAN+rVV10", "program": "our DFT code", "energy_above_hull_meV_per_atom": 0, "magnetic_order_without_4f_moments": "none"}, "notes_on_the_results": {"notes": ["Of the 7.66 that the ions add to the mean permittivity, 4.04 comes from the vibration at 147 cm⁻¹ (kinetic energy 58% Na and 33% Se), 2.19 from that at 112 cm⁻¹ (45% Tb, 35% Na and 20% Se) and 1.42 from that at 161 cm⁻¹ (47% Na, 39% Se and 13% Tb). The polar vibrations' mean frequency, weighted by what each adds and taken over inverse squares, is 135 cm⁻¹.", "The lowest optical vibration's kinetic energy is 45% Tb, 35% Na and 20% Se, and the highest one's 46% Na, 40% Tb and 14% Se.", "The structure's symmetry forbids piezoelectricity."]}, "run_times": {"this_property": ["Our DFT code, r²SCAN+rVV10 finite-difference Γ-point phonons with their ground state (4 atoms, 108 k-points): 12 min on 4 vCPUs (Intel Xeon).", "Our DFT code, r²SCAN DFPT permittivity and Born charges with their ground state (4 atoms, 108 k-points, 864-point k-mesh for the field's response in a reduced basis, 1,176-point k-mesh for the sum of the electric susceptibility): 4.0 min on 4 vCPUs (AMD EPYC).", "Together these used 64 vCPU-minutes."]}}